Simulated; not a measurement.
{"formula": "RbZnInAs2", "space_group": "C2/m", "property": "electric field gradients and quadrupole couplings", "method": {"name": "r²SCAN+rVV10", "program": "dft", "known_error": "In our tests on 74 crystals, 83 quadrupole couplings of various elements lay typically 10% from the measured ones, and within 25% four times in five, though small ones can be far off."}, "notes": ["The gradients are for atoms at rest. Vzz is the tensor's principal value of largest size. A coupling is the size of eQVzz/h, for the isotope's tabulated quadrupole moment Q (Stone, IAEA, INDC(NDS)-0833, 2021). A site's number counts its element's sites in the structure's order.", "Spin–orbit coupling is left out, which can move the gradients at and beside In. In our tests it moved some heavy elements' by next to nothing, and Bi's in Bi₂Se₃ by over half."], "caution": "Some of these results are doubtful; see the notes after them.", "structure": {"cell": {"a": 13.654, "b": 4.273, "c": 9.896, "beta": 98.23}, "sites": [["Rb", "4i", 0.1593, 0, 0.1671], ["Zn", "4i", 0.1755, 0, 0.5756], ["In", "4i", 0.4542, 0, 0.3122], ["As", "4i", 0.1261, 0, 0.814], ["As", "4i", 0.3634, 0, 0.5578]], "relaxed_in": "r²SCAN+rVV10", "starting_structure": "a calculated one from the Alexandria database"}, "values": {"sites": {"Rb": {"Vzz_1e21_V_per_m2": -3.22, "asymmetry": 0.9, "isotope": "87Rb", "quadrupole_coupling_size_MHz": 10.4, "highest_NQR_line_MHz": 5.85}, "Zn": {"Vzz_1e21_V_per_m2": 4.0, "asymmetry": 0.54, "isotope": "67Zn", "quadrupole_coupling_size_MHz": 11.8, "highest_NQR_line_MHz": 3.37}, "In": {"Vzz_1e21_V_per_m2": 15.2, "asymmetry": 0.11, "isotope": "115In", "quadrupole_coupling_size_MHz": 284, "highest_NQR_line_MHz": 47.2}, "As1": {"Vzz_1e21_V_per_m2": 7.65, "asymmetry": 0.79, "Vzz_axis": "along b", "isotope": "75As", "quadrupole_coupling_size_MHz": 57.5, "highest_NQR_line_MHz": 31.6}, "As2": {"Vzz_1e21_V_per_m2": 7.2, "asymmetry": 0.56, "Vzz_axis": "towards a neighbouring In", "isotope": "75As", "quadrupole_coupling_size_MHz": 54.2, "highest_NQR_line_MHz": 28.5}}}, "ground_state": {"method": "r²SCAN+rVV10", "program": "dft", "energy_above_hull_meV_per_atom": 26, "magnetic_order": "none"}, "notes_on_the_results": {"notes": ["By Löwdin's projections, As1's p orbital along the axis of Vzz holds 1.20 electrons, and the two across it 1.47 each on average; As2's p orbital along the axis of Vzz holds 1.33 electrons, and the two across it 1.50 each on average. These counts move charge from anions to cations, so they compare only between sites with like neighbours, and to about 0.03 electron. In our tests such counts followed large changes of a gradient, but not always those of about 10%.", "Where the asymmetry is near 1, Vzz's sign and axis say little.", "The remaining notes are on the crystal's structure and ground state.", "At its size, the gap in r²SCAN+rVV10 is typically 20 to 40% too narrow, by our tests, and can be under half the real one."]}, "run_times": {"this_property": ["r²SCAN+rVV10 single point with electric field gradients (10 atoms, 144 k-points): 10 s on 16 vCPUs (Intel Xeon).", "r²SCAN+rVV10 single point (10 atoms, 144 k-points): 12 s on 16 vCPUs (Intel Xeon).", "Together these used 5.9 vCPU-minutes."]}}